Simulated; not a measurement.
{"formula": "NH4CH2O2N", "space_group": "Ibam", "property": "relaxed structure and formation energy", "method": {"name": "r²SCAN+rVV10", "program": "dft", "known_error": "On molecular and organic crystals with hydrogen in our tests, none with a Hubbard U, it put 14 formation energies 0.1 eV per atom below their measured enthalpies, and made volumes 5% too small, on average. Its competing phases and elements may have used any of our builds. Put on one zero, their energies agreed within 0.13 meV per atom in nine of ten, but about one magnetic run in fifty ended in another state."}, "notes": ["The hull is built from a list of measured and predicted phases of these elements, in the same method. Most of those were relaxed by a learned potential and then loosely by DFT, which in a few left the potential's cell as it was.", "The formation energy leaves out zero-point energy, which matters with so much hydrogen, and in our tests those of compounds rich in N–H bonds lay 0.06 to 0.19 eV per atom below their measured enthalpies.", "The cohesive energy is relative to free atoms, and not to free molecules.", "A label such as H1 counts that element's sites, in the structure's order.", "The formation energy is relative to graphite, H₂ molecules, O₂ molecules and N₂ molecules.", "Our list of phases has no other structure of this formula, so none was compared.", "In a crystal of molecules, the gap in r²SCAN+rVV10 was typically 35 to 45% narrower than by G₀W₀ in our tests."], "caution": "Some of these results are doubtful; see the notes after them.", "values": {"formation_energy_eV_per_atom": -0.731, "energy_above_hull_meV_per_atom": 0, "cohesive_energy_eV_per_atom": 4.1, "band_gap_eV": 5.53, "gap_is_direct": false, "least_direct_gap_eV": 5.6, "density_g_per_cm3": 1.54, "volume_Å3_per_atom": 7.63, "magnetic_order": "none", "dimensions_of_bonding": 0, "is_polar": false, "nearest_neighbours_Å": {"H–N": 1.01, "C–O": 1.27}, "neighbours": {"C": "2 O at 1.27 and 1.28 Å and 1 N at 1.35 Å", "H1 and H2": "1 N at 1.01 to 1.02 Å, facing 1 O at 2.01 to 2.02 Å (N–H···O 171 to 172°)", "H3": "1 N at 1.04 Å, facing 1 O at 1.73 Å (N–H···O 175°)", "H4": "1 N at 1.03 Å, facing 1 O at 1.83 Å (N–H···O 165°)", "O1 and O2": "1 C at 1.27 to 1.28 Å", "N1": "4 H (2 at 1.03 and 2 at 1.04 Å)", "N2": "2 H at 1.01 and 1.02 Å (121° apart) and 1 C at 1.35 Å"}, "lowest_mixture_of_other_formulas": [{"formula": "(NH4)2CO3·H2O", "space_group": "Pnma", "share_of_atoms": 0.515, "formation_energy_eV_per_atom": -0.855, "structure_is_from": "OQMD"}, {"formula": "CH4ON2", "space_group": "P-42_1m", "share_of_atoms": 0.485, "formation_energy_eV_per_atom": -0.572, "structure_is_from": "the Materials Project"}], "energy_above_that_mixture_meV_per_atom": -13}, "measured": ["Measured: volume 7.86 Å³/atom (diffraction)."], "structure": {"cell": {"a": 9.282, "b": 9.738, "c": 7.429}, "sites": [["C", "8j", 0.0289, 0.2225, 0], ["H", "8j", 0.1034, 0.9473, 0], ["H", "8j", 0.1914, 0.7863, 0], ["H", "16k", 0.1222, 0.4439, 0.1611], ["H", "16k", 0.2499, 0.0661, 0.177], ["O", "8j", 0.0272, 0.3531, 0], ["O", "8j", 0.1447, 0.151, 0], ["N", "8f", 0.314, 0, 0.25], ["N", "8j", 0.0995, 0.8433, 0]], "relaxed_in": "r²SCAN+rVV10", "before_relaxation": {"source": "a calculated one from the Materials Project", "space_group": "Ibam", "cell": {"a": 9.678, "b": 10.031, "c": 7.784}, "sites": [["C", "8j", 0.0498, 0.2259, 0], ["H", "8j", 0.09, 0.9314, 0], ["H", "8j", 0.1638, 0.7709, 0], ["H", "16k", 0.1328, 0.4438, 0.1642], ["H", "16k", 0.2451, 0.0636, 0.1772], ["O", "8j", 0.0559, 0.3539, 0], ["O", "8j", 0.157, 0.1488, 0], ["N", "8f", 0.3068, 0, 0.25], ["N", "8j", 0.0782, 0.8304, 0]]}}, "notes_on_the_results": {"notes": ["DFT reaches this structure both by itself and after a learned potential has taken the relaxation's first steps. No distortion of lower symmetry was looked for, except any that an order of spins or orbitals brings, so the crystal may be unstable against one.", "In a separate calculation of its elastic constants at 0 K, a strain lowered the structure's energy, so it came out mechanically unstable. These values are for it undistorted.", "The strongest bonds, judged by their lengths, form separate CH₂O₂N and NH₄ groups, and the shortest contact between those is H–O at 1.73 Å. Between atoms other than H it is O–N at 2.77 Å.", "The relaxed crystal is itself among the listed phases, one from the Materials Project, and the Materials Project or the COD lists a sample in its space group.", "No moments survive from a start with parallel spins.", "The band gap is indirect, from the zone-boundary point k = (0.5, 0.5, 0) to Γ. The least direct gap lies at Γ. Here k is in the reciprocal axes of the conventional cell."]}, "run_times": {"relaxation_and_ground_state": ["The learned potential PET-MAD, first guess at the structure, which DFT may not use (44 atoms): 31 s on 4 vCPUs (AMD EPYC).", "r²SCAN+rVV10 single point, 2 runs (44 atoms, 3×3×3 k-mesh, spin-polarised): 5 to 6 s each on 16 vCPUs (AMD EPYC).", "r²SCAN+rVV10 relaxation, 4 runs (44 atoms): from 7 s (3×3×3 k-mesh, 3 steps) to 12 s (3×3×3 k-mesh, 9 steps) on 16 vCPUs (AMD EPYC), summing to 37 s.", "r²SCAN+rVV10 single point with band energies, 2 runs (44 atoms, 3×3×3 k-mesh): 7 s (bands at 31 k-points) and 9 s (bands at 53 k-points) on 16 vCPUs (AMD EPYC).", "Together these used 19 vCPU-minutes."]}}